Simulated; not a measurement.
{"property": "capture of carriers at a defect's level", "host": "β-Si₃N₄", "formula": "Si3N4", "space_group": "P6_3/m", "defect": "an interstitial Ir", "symbol": "Ir_i", "level": "(-2/-3)", "method": "Every value is calculated by DFT, and not measured, in our plane-wave PAW DFT code. Each is under its method's name: the screened hybrid HSE06; DD-r²SCAN, which is r²SCAN with a share of 1/ε∞ = 0.248 of unscreened exact exchange; the middle-range hybrid HISS; or plain r²SCAN, whose gap is too narrow. The cell has 168 sites, on r²SCAN's lattice, with one mean-value k-point and smooth cutoffs centred on 480 eV (HSE06 and HISS) and 570 eV (DD-r²SCAN and r²SCAN). Each charge's start came from a search of many sites, shapes and spins in r²SCAN and HSE06. HSE06 relaxed those starts. To find two states that a downhill path joins, one charge's structure is then given the other charge and relaxed. Each method relaxed both states at those spins, and followed each along the line through the minima, with closed shells kept unpolarised. Lower electronic states were searched for at both minima's structures, and not at the other points. The points take a looser SCF tolerance than the default, which moved a test's energy by under 0.2 meV. Where the carrier leaves its orbital on the defect, the difference of the two curves is extended as a straight line. Levels have Kumagai and Oba's correction (Phys. Rev. B 89, 195205), and count from that method's own band edges. The ions beyond the cell are added, as a second vibration that a point charge displaces, to the relaxation energies, Huang–Rhys factors, light, barriers and cross-sections. Cross-sections follow Alkauskas, Yan and Van de Walle (Phys. Rev. B 90, 075202), on each method's anharmonic curves. All take HSE06's electron–phonon coupling with the bands within 26 meV of the edge, uncorrected for the cell's charge, and a point charge's Sommerfeld factor at HSE06's harmonic mean mass. That analysis is by our own code. There is no spin–orbit coupling, dispersion term, vibrational entropy or narrowing of the gap by vibrations.", "lab_check": {"result": "This kind missed most of the marks that were set before it was compared with measurements. Only its levels passed. The figures are HSE06's, mostly for Si, Ge and GaN, and no gate oxide or silicon nitride was checked.", "levels": "Passed in HSE06 and DD-r²SCAN, and missed in the other two. 55 of 57 were found, and missed by 0.13 eV on average (10% of the gap), and by up to 0.67. DD-r²SCAN's missed by 0.13, HISS's by 0.18 and r²SCAN's by 0.28. Differences within a host missed by 0.14 eV, which is 90% of their mean size, though those over 0.2 eV had the right sign in 93% of pairs. The only three in oxides (Ga₂O₃ and ZnO) were all about 0.4 eV too shallow (34 to 71% of their depth). HSE06's gaps of GaN and AlN are 8% too narrow, and the other hybrids' 5 to 16% too wide. Oxides' gaps may be further off.", "relaxation_energies": "Missed. 20 were too large by 0.17 eV on average (53% of the measured mean), as an offset and not a factor, and the other hybrids' were larger still. In GaN about 0.07 eV of that comes from how the measured ones are defined. Changes within a host were good to 28%, and those over 0.1 eV had the right sign in 96% of pairs. Ten phonon energies were 37% too low, largely as they leave out the ions beyond the cell.", "light": "Missed. All 16 energies were too low, by 0.45 eV on average (17%; DD-r²SCAN's missed by 12% and HISS's by 11%) and by up to 1.3 in ZnO, though changes over 0.2 eV within a host all had the right sign. Ten widths in GaN were within 11% on average, but their order was unreliable.", "cross_sections": "Missed badly. 30 of 44 got a value. The 16 that release under three times their relaxation energy were off by a median factor of 10, and by up to 10⁵. The other 14 were off by a median factor of about 6,000, and by up to 10¹⁰ or more, nearly all too low, as were all 7 at attractive centres.", "barriers": "Missed. The cross-sections' own had a value for only 11, which missed by 0.02 eV on average, or as much as their size. Of the 16 classical barriers on the curves, 8 were under 0.1 eV, and the rest were 0.12 to 2.3 eV. So a high barrier or a small cross-section here doesn't show that the real capture is slow."}, "known_error": "A random sample, of 69 levels of 25 defects, was repeated in HSE06 in a cell about twice as large, at one k-point. In gaps over 2 eV the levels moved by 0.3% of the gap on average, the relaxation energies by 1.5% of their mean and the barriers by 5% of theirs. In narrower gaps those were 1.3%, 7% and 27%, the last mostly in a few cases. Cross-sections typically moved under twofold, but at worst by over 10⁵ (in Ge). By the later, fuller set of those repeats, about one in nine distances between the minima, and one in seven Huang–Rhys factors, moved by 10% or more. Searching 26 crossings in all coordinates changed their barriers by about 20% of their mean, and lowered 5 by over 0.1 eV. In a small cell, VASP's HSE06 repeated 172 sums of the two relaxation energies to 0.3% of their mean in the wider gaps, and to 0.5% in the narrower. In one more it ended in another electronic state, and was 55% higher. A barrier that rests on an extended curve is rough. Searching 47 defects again, with three times the random moves, found a state that was over 0.1 eV lower at 5 of their 154 stable charges (3%), all in oxides.", "definitions": "Q is the mass-weighted distance along the straight line from the higher charge's minimum (x = 0) to the lower's (x = 1). A charge's relaxation energy is its energy at the other's structure above its own minimum. Its phonon energy is from the cell's curvature along Q about that minimum, and its Huang–Rhys factor counts the phonons in its relaxation. A barrier on the curves is the least classical energy at which the two states meet, with the carrier at its band's edge. Tunnelling or a crossing off the line can make a real activation energy far lower, and a repulsive centre's field adds to it. Marcus's is (released − λ)²/4λ, for the mean relaxation energy λ, where the two are within twofold. A capture is inverted if it releases more than the final charge's relaxation energy. Light's energies are vertical ones, between the level and that band's edge. They're given where they lie in the gap and both charges keep the carrier on the defect, and don't show that it glows. A width is at half height, for a Gaussian. It takes one vibration along the line for all those in the cell, and so is narrower than they would give wherever soft and stiff ones both take part. A cross-section is for direct capture by many phonons alone, into one final structure, and is the coefficient over √(3kT/m), with the density-of-states mass. It leaves out capture through excited or hydrogen-like states, other vibrations, Auger capture and light, so a real one can be far larger. The carrier is taken to be in its band, though many oxides trap holes by themselves. A host's atom between the sites, with an empty site beside it, has sometimes just swung aside by about 1 Å, with its bonds whole. A small v is a vacancy.", "notes_with_values_in_HSE06_unless_they_name_another_method": ["Some of these results are doubtful; see the notes after them."], "band_gap_eV": {"HSE06": 5.77, "DD-r²SCAN": 6.95, "HISS": 6.62, "r²SCAN": 4.99}, "level_above_valence_band_eV": {"HSE06": 4.43, "DD-r²SCAN": 5.09, "HISS": 5.13, "r²SCAN": 3.69}, "distance_between_the_minima_u½Å": {"HSE06": 1.03, "DD-r²SCAN": 1.01, "HISS": 1.06, "r²SCAN": 0.94}, "longest_move_of_an_atom_Å": {"HSE06": 0.09, "DD-r²SCAN": 0.08, "HISS": 0.08, "r²SCAN": 0.07}, "part_of_each_relaxation_energy_from_ions_beyond_the_cell_eV": 0.21, "states": [{"charge": -2, "net_spin_μB": 1, "structure_in_HSE06": "One Ir lies between the sites, with 3 Si at 2.45 Å and 9 N at 2.57 to 2.98 Å. Only an atom's twelve nearest neighbours are counted, and others may be as near as the last.", "relaxation_energy_eV": {"HSE06": 0.68, "DD-r²SCAN": 0.69, "HISS": 0.72, "r²SCAN": 0.64}, "phonon_energy_meV": {"HSE06": 61, "DD-r²SCAN": 62, "HISS": 61, "r²SCAN": 63}, "Huang_Rhys_factor": {"HSE06": 9.5, "DD-r²SCAN": 9.4, "HISS": 9.9, "r²SCAN": 8.4}}, {"charge": -3, "net_spin_μB": 0, "structure_in_HSE06": "One Ir lies between the sites, with 3 Si at 2.38 Å and 9 N at 2.66 to 3.02 Å. Only an atom's twelve nearest neighbours are counted, and others may be as near as the last.", "relaxation_energy_eV": {"HSE06": 0.75, "DD-r²SCAN": 0.77, "HISS": 0.82, "r²SCAN": 0.69}, "phonon_energy_meV": {"HSE06": 67, "DD-r²SCAN": 69, "HISS": 69, "r²SCAN": 69}, "Huang_Rhys_factor": {"HSE06": 9.7, "DD-r²SCAN": 9.7, "HISS": 10.0, "r²SCAN": 8.6}}], "electron_capture": {"reaction": "Ir_i(-2) + e⁻ → Ir_i(-3)", "centre": "repulsive", "energy_released_eV": {"HSE06": 1.34, "DD-r²SCAN": 1.86, "HISS": 1.49, "r²SCAN": 1.3}, "barrier_on_the_curves_eV": {"HSE06": 0.1, "DD-r²SCAN": 0.34, "HISS": 0.12, "r²SCAN": 0.12}, "Marcus's_barrier_eV": {"HSE06": 0.13, "DD-r²SCAN": 0.44, "HISS": 0.17, "r²SCAN": 0.15}, "emitted_light_eV": {"HSE06": 0.58, "DD-r²SCAN": 1.09, "HISS": 0.68, "r²SCAN": 0.61}, "its_width_at_0_K_eV": {"DD-r²SCAN": 0.61}, "absorbed_light_that_frees_the_carrier_eV": {"HSE06": 2.02, "DD-r²SCAN": 2.55, "HISS": 2.21, "r²SCAN": 1.93}, "doubts_on_the_cross_section": "A point charge overstates the repulsion of so heavy or weakly screened a carrier.", "direct_multiphonon_cross_section_at_300_K_cm²": {"HSE06": 4.4e-22, "DD-r²SCAN": 1e-23, "HISS": 2.9e-22, "r²SCAN": 2.9e-22}, "its_range_among_the_hybrids_in_decades": 1.6, "in_HSE06": {"coupling_eV_per_u½Å": 0.01, "coupling_taken_at": "Ir_i(-3)", "Sommerfeld_factor_at_300_K": 1.1e-05, "coefficient_at_300_K_cm³_per_s": 6e-15, "cross_section_cm²": {"150 K": 1.2e-23, "450 K": 2.7e-21}, "its_activation_energy_near_300_K_eV": 0.12}}, "hole_capture": {"reaction": "Ir_i(-3) + h⁺ → Ir_i(-2)", "centre": "attractive", "energy_released_eV": {"HSE06": 4.43, "DD-r²SCAN": 5.09, "HISS": 5.13, "r²SCAN": 3.69}, "barrier_on_the_curves_eV": {"HSE06": "over 2.5", "DD-r²SCAN": "over 2.5", "HISS": "over 2.5", "r²SCAN": "over 2.5"}, "Marcus's_barrier_eV": {"HSE06": "over 2.5", "DD-r²SCAN": "over 2.5", "HISS": "over 2.5", "r²SCAN": "over 2.5"}, "emitted_light_eV": {"HSE06": 3.75, "DD-r²SCAN": 4.4, "HISS": 4.41, "r²SCAN": 3.06}, "its_width_at_0_K_eV": {"HSE06": 0.55, "DD-r²SCAN": 0.56, "HISS": 0.56, "r²SCAN": 0.54}, "absorbed_light_that_frees_the_carrier_eV": {"HSE06": 5.19, "DD-r²SCAN": 5.86, "HISS": 5.95, "r²SCAN": 4.38}, "doubts_on_the_cross_section": "In HSE06 the capture releases over three times its relaxation energy, where one vibration gives far too little, and other routes usually take over. An attractive centre often captures much faster through its hydrogen-like states.", "direct_multiphonon_cross_section_at_300_K_cm²": {"HSE06": "under 1e-24", "DD-r²SCAN": "under 1e-24", "HISS": "under 1e-24", "r²SCAN": "under 1e-24"}, "in_HSE06": {"coupling_eV_per_u½Å": 0.0006, "coupling_taken_at": "Ir_i(-2)", "Sommerfeld_factor_at_300_K": 62.0}}, "agreement_between_methods": {"the_level_lies": {"in the gap's upper half": "HSE06, DD-r²SCAN, HISS and r²SCAN"}, "the_lower_barrier_on_the_curves_is": {"the electron's": "HSE06, DD-r²SCAN, HISS and r²SCAN"}, "the_electron's_capture_is": {"inverted": "HSE06, DD-r²SCAN, HISS and r²SCAN"}, "the_hole's_capture_is": {"inverted": "HSE06, DD-r²SCAN, HISS and r²SCAN"}, "range_of_λ_among_the_hybrids_as_percent_of_its_mean": 6}, "atoms_in_HSE06": {"orbital_that_takes_the_carrier": "By Löwdin's projections at x = 0.5 and one k-point, which can make like atoms differ, it has 51% on Ir1 (mostly s), and 2% on the half of the atoms that is furthest from the defect.", "bonds_and_near_distances_that_change_most_Å_from_-2_to_-3": ["N2–Ir1 2.570 → 2.656", "N1–Ir1 2.570 → 2.656", "N3–Ir1 2.570 → 2.656", "Si3–Ir1 2.449 → 2.382", "Si2–Ir1 2.449 → 2.383", "Si1–Ir1 2.448 → 2.382"], "columns": "atom | place at x = 0, in Å from the defect's middle | move to x = 1, in Å | moments at x = 0 and 1, in μB | Bader charges likewise", "nearest_atoms": ["Ir1 | 0.00 0.00 0.00 | 0.00 0.00 0.00 | 0.34 0.00 | -1.24 -1.83", "Si1 | 0.23 -2.44 0.00 | -0.01 0.07 0.00 | 0.04 0.00 | 3.04 3.01", "Si2 | 2.00 1.42 0.00 | -0.05 -0.04 0.00 | 0.04 0.00 | 3.04 3.01", "Si3 | -2.23 1.02 0.00 | 0.06 -0.03 0.00 | 0.04 0.00 | 3.04 3.01", "N1 | -1.04 2.35 0.00 | -0.04 0.08 0.00 | 0.06 0.00 | -2.35 -2.36", "N2 | 2.56 -0.28 0.00 | 0.09 -0.01 0.00 | 0.06 0.00 | -2.35 -2.36", "N3 | -1.52 -2.08 0.00 | -0.05 -0.07 0.00 | 0.06 0.00 | -2.34 -2.36"]}, "curves_in_HSE06": {"columns": "x | Q in u½Å | the cell's energy in eV above its own minimum, of Ir_i(-2) | of Ir_i(-3). Brackets mark a point that the curve leaves out, as one charge's electrons are changing their state there or before it, and a dash one that wasn't obtained.", "points": ["-2.44 | -2.50 | 2.547 | (5.028)", "-1.76 | -1.81 | 1.388 | (3.661)", "-1.15 | -1.17 | 0.596 | 2.353", "-0.55 | -0.56 | 0.137 | 1.277", "0.00 | 0.00 | 0.000 | 0.549", "0.25 | 0.26 | 0.029 | 0.312", "0.50 | 0.51 | 0.118 | 0.140", "0.75 | 0.77 | 0.267 | 0.035", "1.00 | 1.03 | 0.478 | 0.000", "1.50 | 1.54 | 1.095 | 0.144", "2.02 | 2.07 | 2.023 | 0.604", "2.54 | 2.60 | 3.272 | 1.403", "3.09 | 3.17 | 4.916 | 2.601"]}, "repeats": {"HSE06_in_84_sites_at_one_k_point": {"level_above_valence_band_eV": 4.35, "distance_u½Å": 1.03, "relaxation_energies_eV": [0.69, 0.77], "barriers_eV": {"electron": 0.12, "hole": "over 2.5"}, "sum_of_that_cell's_own_two_relaxation_energies_at_those_structures_eV": {"HSE06 in our DFT code": 0.958, "HSE06 in VASP 6.6.1, at 600 eV": 0.956, "the RPA on HSE06's orbitals, in our DFT code, for which one k-point is rough, above all in a narrow gap": 0.964}}, "HSE06_in_336_sites_at_one_k_point": {"level_above_valence_band_eV": 4.39, "distance_u½Å": 1.06, "relaxation_energies_eV": [0.7, 0.78], "barriers_eV": {"electron": 0.11, "hole": "over 2.5"}, "cross_sections_at_300_K_cm²": {"electron": 2.9e-22, "hole": "under 1e-24"}}}, "host_crystal": {"primitive_cell_Å": ["0.0000 0.0000 -2.9061", "3.8027 -6.5865 0.0000", "-7.6055 0.0000 0.0000"], "supercell_matrix": [[0, 2, 1], [0, 1, -1], [-4, -1, 0]], "nearest_image_Å": 13.2, "means_over_directions_in_r²SCAN": {"optical_permittivity": 4.02, "static_permittivity": 7.75, "mean_longitudinal_optical_phonon_meV": 130}, "masses_of_one_band_and_valley_in_HSE06": {"electron": {"density_of_states": 0.71, "harmonic_mean": 0.47}, "hole": {"density_of_states": 1.0, "harmonic_mean": 0.96}}}, "notes_on_the_results": {"notes_with_values_in_HSE06_unless_they_name_another_method": ["Ir_i(-2) is never the lowest charge (a negative U), by at least 0.51 eV: -1 and -3 are equal at 4.45 eV from the valence band's edge.", "This Ir_i(-3) lies 0.49 eV above the lowest that was found at that charge, and so is metastable. The level between the two charges' lowest states is at 3.94 eV from the valence band's edge."]}, "run_times": ["HSE06 relaxation and search for lower electronic states in our DFT code, 4 runs (169 atoms): 20 to 37 s each on one H200.", "HSE06 in our DFT code: both charges' relaxations, the points of both curves, and the searches for lower electronic states, 3 runs (85 to 337 atoms): 92 to 357 s each on one H200.", "HSE06 relaxation of the perfect supercell, and band edges in the primitive cell, in our DFT code, 3 runs (84 to 336 atoms): 14 to 27 s each on one H200.", "HSE06 electron–phonon couplings with the band edges in our DFT code, 2 runs (169 to 337 atoms): 95 to 317 s each on one H200.", "DD-r²SCAN in our DFT code: both charges' relaxations, the points of both curves, and the searches for lower electronic states (169 atoms): 185 s on one H200.", "DD-r²SCAN relaxation of the perfect supercell, and band edges in the primitive cell, in our DFT code (168 atoms): 15 s on one H200.", "HISS in our DFT code: both charges' relaxations, the points of both curves, and the searches for lower electronic states (169 atoms): 204 s on one H200.", "HISS relaxation of the perfect supercell, and band edges in the primitive cell, in our DFT code (168 atoms): 37 s on one H200.", "r²SCAN in our DFT code: both charges' relaxations, the points of both curves, and the searches for lower electronic states (169 atoms): 579 s on 32 vCPUs (AMD EPYC).", "r²SCAN relaxation of the perfect supercell, and band edges in the primitive cell, in our DFT code (168 atoms): 10 s on 32 vCPUs (AMD EPYC).", "two points in the RPA on HSE06's orbitals in our DFT code, in the small cell, 2 runs (85 atoms): 114 to 184 s each on one H200."]}